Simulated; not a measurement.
{"formula": "Cd2OSe", "space_group": "I-42d", "property": "surface energy and band edges", "of": {"face": "(1 0 1)", "termination": "half a plane of Cd, with Se at 0.62 Å beneath it as cut"}, "method": {"name": "r²SCAN on a slab, with HSE06 for the band edges that are marked so", "program": "dft", "known_error": "In our tests on ten faces, ionisation energies were on average 0.4 eV off in HSE06 and 0.8 in r²SCAN, and up to 1.1 and 1.7 too low (MgO), and seven faces' affinities 0.3 and 0.4 eV off on average, and up to 0.9 and 1.2; the surface energy is untested."}, "notes": ["The cut leaves half of one plane on each side, and a face that ends in a whole plane can have very different values.", "The cut breaks 8.7 Cd–Se (2.65 Å) and 2.9 Cd–O (2.21 Å) bonds per nm², for the two new faces together.", "The slab is bare and stoichiometric. A learned potential (PET-OMat) chose its cut and starting positions, from which r²SCAN relaxed it, with its middle held. A reconstruction may have been missed.", "The remaining notes are on the crystal's structure and ground state.", "The gap of an oxide of Zn, Cd, In or tetravalent Sn in r²SCAN is often half the real one."], "caution": "Some of these results are doubtful; see the notes after them.", "structure": {"cell": {"a": 5.609, "c": 10.962}, "sites": [["Cd", "8d", 0.1815, 0.25, 0.125], ["O", "4a", 0, 0, 0], ["Se", "4b", 0, 0, 0.5]], "relaxed_in": "r²SCAN", "starting_structure": "a calculated one from the Alexandria database", "slab": {"atoms": 80, "thickness_A": 25.0, "surface_cell": {"a": 5.61, "b": 12.31, "gamma": 90.0}}}, "values": {"surface_energy_J_per_m2": 0.54, "ionisation_energy_eV": 5.84, "electron_affinity_eV": 5.55, "ionisation_energy_hse06_eV": 6.19, "electron_affinity_hse06_eV": 5.35, "gap_at_face_eV": 0.29, "tensile_surface_stress_averaged_over_directions_N_per_m": 1.3, "outer_atoms_move_out_from_slab_middle_A": {"Cd": -0.66}}, "ground_state": {"method": "r²SCAN", "program": "dft", "energy_above_hull_meV_per_atom": 84, "magnetic_order": "none"}, "notes_on_the_results": {"notes": ["Relaxing moves Se atoms by up to 1.5 Å, so the values are of a face that has rearranged, and may no longer end as it was cut."]}, "run_times": {"this_property": ["The learned potential PET-OMat, first guess at the structure, which DFT may not use (8 atoms): 8 s on 4 vCPUs (Intel Xeon).", "The learned potential PET-OMat, screening and relaxations of candidate slabs, 3 runs (at most 128 atoms): from 37 s (1 face) to 9.0 min (13 faces) on 16 vCPUs, summing to 11 min.", "r²SCAN relaxation in a fixed cell, 2 runs (cell with vacuum): 86 s (24 atoms, 16 k-points, 4 steps) and 4.6 min (48 atoms, 8 k-points, 5 steps) on 4 vCPUs (Intel Xeon).", "r²SCAN relaxation in a fixed cell, 4 runs (cell with vacuum): from 48 s (48 atoms, 8 k-points, 6 steps) to 1.9 min (80 atoms, 8 k-points, 5 steps) on 16 vCPUs (AMD EPYC), summing to 5.1 min.", "r²SCAN single point, 6 runs: from 16 s (8 atoms, 225 k-points) to 60 s (48 atoms, 10 k-points, cell with vacuum) on 4 vCPUs, summing to 3.7 min.", "r²SCAN single point, 6 runs (cell with vacuum): from 22 s (48 atoms, 6 k-points) to 74 s (80 atoms, 15 k-points) on 16 vCPUs (AMD EPYC), summing to 4.4 min.", "r²SCAN single point with band energies, 3 runs (cell with vacuum): from 66 s (40 atoms, 25 k-points, bands at 20 k-points) to 3.5 min (80 atoms, 15 k-points, bands at 18 k-points) on 16 vCPUs (AMD EPYC), summing to 7.5 min.", "r²SCAN single point with band energies (8 atoms, 5×5×5 k-mesh, bands at 1 k-point): 13 s on 4 vCPUs (AMD EPYC).", "HSE06 single point (8 atoms, 5×5×5 k-mesh): 14 s on 16 vCPUs (AMD EPYC).", "HSE06 single point with band energies (8 atoms, 5×5×5 k-mesh, bands at 3 k-points): 45 s on 16 vCPUs (AMD EPYC).", "HSE06 single point, 3 runs (cell with vacuum): from 1.8 min (24 atoms, 9 k-points) to 4.7 min (48 atoms, 6 k-points) on 16 vCPUs (AMD EPYC), summing to 11 min.", "Together these used 11 vCPU-hours.", "These runs were for 3 cuts of its faces together."]}}